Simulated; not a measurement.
{"formula": "Pb2InI5", "space_group": "I4/mcm", "property": "effective masses", "method": {"name": "r²SCAN+rVV10 without spin–orbit coupling or phonons, as the bare bands' conductivity masses, averaged over each edge's carriers at 300 K", "program": "The DFT code and BoltzTraP2 26.3.1", "known_error": "Without spin–orbit coupling, masses in compounds of Tl, Pb, Bi, Po or At can be far off, and in our tests on two lead chalcogenides were about four times the measured ones or more."}, "notes": ["A carrier's mass is the harmonic mean over directions.", "The distance to the next band is the least at one k-point, among the states within 0.1 eV of the edge.", "Spin–orbit coupling on its heavy atoms can change the masses markedly.", "Coordinates of k are in the reciprocal axes of the conventional cell.", "The remaining notes are on the crystal's structure and ground state.", "Without spin–orbit coupling, the gap in r²SCAN+rVV10 of a halide of Tl or Pb is typically about 10% too narrow.", "With spin–orbit coupling a gap in r²SCAN+rVV10 is usually too narrow, so it needn't be nearer the real one than the gap without."], "caution": "Some of these results are doubtful; see the notes after them.", "values": {"electron_mass_mₑ": 0.46, "electron_masses_by_direction_mₑ": {"in the ab plane": 0.31, "along c": 35}, "electron_density_of_states_mass_mₑ": 1.0, "effective_density_of_conduction_states_at_300_K_per_cm3": 2.5e+19, "conduction_bottom_at": "zone-boundary point k = (0, 0, 1)", "distance_to_the_next_conduction_band_eV": 0.44, "hole_mass_mₑ": 0.85, "hole_masses_by_direction_mₑ": {"in the ab plane": 0.78, "along c": 1.0}, "hole_density_of_states_mass_mₑ": 1.2, "effective_density_of_valence_states_at_300_K_per_cm3": 3.3e+19, "valence_top_at": "Γ", "distance_to_the_next_valence_band_eV": 0.15}, "structure": {"cell": {"a": 8.856, "c": 15.089}, "sites": [["Pb", "8h", 0.1605, 0.6605, 0], ["In", "4a", 0, 0, 0.25], ["I", "4c", 0, 0, 0], ["I", "16l", 0.1565, 0.6565, 0.3575]], "relaxed_in": "r²SCAN+rVV10", "starting_structure": "a calculated one from the Materials Project"}, "ground_state": {"method": "r²SCAN+rVV10", "program": "dft", "energy_above_hull_meV_per_atom": 16, "magnetic_order": "none"}, "notes_on_the_results": {"notes": ["With spin–orbit coupling the valence top is at a point near k = (0.62, 0.01, 0.01), so the holes' masses may differ from these."]}, "run_times": {"this_property": ["r²SCAN+rVV10 single point with band energies, 6 runs (16 atoms, 16 k-points): from 10 s (bands at 18 k-points) to 90 s (bands at 320 k-points) on 16 vCPUs (AMD EPYC), summing to 4.7 min.", "BoltzTraP2, band interpolation and Boltzmann transport (16 atoms, 9 bands, 503 irreducible k-points): 13 s on 4 vCPUs (AMD EPYC).", "Together these used 76 vCPU-minutes."]}}